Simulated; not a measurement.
{"material": "amorphous SiO₂/largely crystalline HfO₂ with an oxide layer of 50% Ag and 50% Tl", "family": "dipole layers between amorphous silica and largely crystalline hafnia", "design": {"dopant": "Ag", "codopant": "Tl", "share": 50}, "added_cations_1e14_per_cm2": {"Ag": 3.63, "Tl": 3.63}, "method": "Learned potentials made this structure. NEP89 quenched the two films, and PET-MAD relaxed them, and then, with every mass set to 25 u, melted the middle of the stack at 5000 K, held it at 3200 K for 4.5 ps, cooled it to 1400 K in 9 ps and then to 100 K, and relaxed it. r²SCAN at 500 eV (PAW, Γ point, dipole correction) then relaxed it for up to 12 steps, towards 0.12 eV/Å. Atoms tagged 0 stayed where the potentials put them, and those tagged 2 moved as one body. The undoped stacks' and crystalline oxides' values were calculated beforehand in the DFT code, with the same PAW files. A threshold shift is the vacuum step of a blank, which is the same stack with a layer of HfO₂, less this stack's.", "check_against_measurements": "This method missed its check: for six elements, differences between mean shifts were 0.32 V off, where 0.25 was allowed and predicting no change gives 0.44. That supports a large change's direction, and not its size. The other quantities are unchecked. No measured shift was compared for Ag. No measured shift was compared for Tl.", "limits": "There is no silicon channel, gate metal or fixed charge, and the layer was put at the interface by hand. The potentials have no explicit long-range electrostatics. PET-MAD's energies favour large dipoles more than r²SCAN's do, so it probably exaggerates differences between layers. The slab's free faces can set its gap. The melt's height is fixed by an assumed volume for each oxide, which the added thickness mostly repeats.", "note": "This is one small glass. Its step scatters from glass to glass by 0.6 to 1.2 V, depending on the layer, so only the mean of many is a prediction. A state's shares are as the DFT code divides it among the atoms, and another division would give other shares.", "zero_of_the_shifts": "The blank only adds HfO₂ to HfO₂, which should shift nothing, yet its vacuum step lies 0.26 ± 0.05 V from that of the stack with no layer, for an unknown cause. So the zero of these shifts is unsure by about that much, and those from the blank were mostly more negative than the measured ones.", "threshold_shift_of_all_cells_V": {"mean": -0.949, "standard_error": 0.081, "cells": 123, "mean_from_the_stack_with_no_layer": -0.672}, "r2SCAN": {"vacuum_step_hafnia_less_silica_eV": -0.457, "slab_gap_eV": 2.931, "highest_filled_state_shares": {"O": 0.45, "Si": 0.01, "Hf": 0.03, "Ag": 0.37, "Tl": 0.15}, "lowest_empty_state_shares": {"O": 0.38, "Si": 0.03, "Hf": 0.05, "Ag": 0.38, "Tl": 0.17}, "threshold_shift_V": -1.005, "largest_force_left_eV_per_angstrom": 0.084, "dopants": {"Ag": {"effective_coordination_number": 2.27, "oxygen_bond_angstrom": 2.173, "share_of_its_oxygens_on_Si": 0.33, "share_of_its_oxygens_on_Hf": 0.67}, "Tl": {"effective_coordination_number": 3.32, "oxygen_bond_angstrom": 2.605, "share_of_its_oxygens_on_Si": 0.29, "share_of_its_oxygens_on_Hf": 0.71}}, "Si_O_Si_bridges": 47, "oxygens_on_one_Si": 2, "O_O_bonds": 0}, "structure_from_the_learned_potentials": {"cell_angstrom": [10.5, 10.5, 29.0], "elements": "O Si O O O O O O O O O O O Si Si Si O O Si Si O O O O Si Si O Si Si O Si O Si O O O O Si O Si Si O O O Si O O O O O Si O O O O O O O Si O Si O Si O O Si Si Si Si O O O Hf O O Hf Hf O O O O O O O O O O O O Hf O O O Hf O Hf O O O O O O Hf O Hf O O Hf Hf Hf O O Hf O O O Hf Hf O O O O Hf O Hf Hf O Hf O Hf O Hf O O Hf Hf O O O Hf O O O Hf O Ag O Ag Tl O Tl Ag Tl O Tl Ag", "tags": "011001110001000011001101111100011001001110000010100101100001111000110011111211222221112122211112112122211122112122221122112121221122211222111212111111111111", "positions_angstrom": [[9.02, 7.674, 6.138], [8.14, 7.999, 12.156], [5.011, 10.196, 11.923], [6.569, 7.898, 8.748], [5.704, 0.952, 7.79], [3.368, 8.821, 13.244], [7.087, 6.822, 12.527], [2.694, 1.568, 9.932], [7.184, 9.766, 6.2], [5.627, 4.313, 5.572], [6.888, 3.154, 7.457], [9.513, 2.792, 12.374], [9.786, 10.264, 6.098], [10.114, 6.482, 6.476], [3.222, 9.884, 6.418], [6.782, 3.162, 5.829], [7.365, 4.968, 15.191], [10.471, 5.235, 12.34], [4.653, 4.762, 6.838], [9.652, 3.538, 6.113], [5.62, 6.138, 10.426], [3.216, 7.569, 10.847], [3.261, 10.345, 7.97], [5.839, 2.786, 9.83], [5.84, 5.9, 12.003], [1.971, 7.846, 9.83], [1.793, 9.475, 9.822], [0.386, 6.77, 12.157], [9.175, 4.836, 8.735], [6.327, 1.685, 5.338], [5.993, 0.391, 6.266], [7.004, 10.191, 10.127], [3.858, 10.363, 13.092], [0.166, 2.249, 5.971], [3.303, 5.57, 6.414], [0.669, 7.226, 10.621], [5.41, 5.811, 7.804], [2.508, 6.942, 6.83], [4.373, 0.457, 14.465], [5.72, 2.875, 11.441], [7.673, 8.892, 9.39], [2.224, 7.022, 8.423], [3.272, 8.268, 6.338], [9.987, 6.098, 8.068], [8.67, 9.215, 6.629], [1.891, 0.118, 5.797], [8.402, 8.044, 10.565], [4.352, 3.371, 7.674], [6.654, 1.631, 11.991], [10.084, 5.055, 5.666], [0.534, 0.724, 6.501], [1.467, 3.156, 11.55], [1.067, 7.062, 6.119], [2.629, 0.814, 12.456], [6.182, 4.292, 12.125], [8.748, 9.251, 8.25], [8.274, 3.358, 5.257], [9.363, 3.619, 7.696], [5.638, 2.512, 8.263], [4.135, 2.792, 11.789], [6.564, 0.022, 11.663], [4.484, 6.386, 12.78], [10.429, 3.802, 11.551], [4.597, 10.316, 5.698], [0.81, 0.624, 8.13], [6.348, 6.304, 9.004], [2.7, 2.116, 11.465], [3.247, 7.418, 12.463], [2.168, 0.381, 9.02], [7.698, 5.417, 8.999], [7.536, 9.497, 12.564], [9.877, 4.239, 10.077], [0.093, 7.653, 18.291], [9.272, 9.224, 17.955], [7.266, 8.734, 20.102], [1.993, 0.76, 23.31], [8.936, 10.287, 19.613], [9.5, 6.632, 16.885], [3.742, 7.158, 23.742], [3.742, 9.966, 23.683], [7.241, 9.967, 23.69], [7.244, 1.909, 23.741], [3.742, 4.716, 23.688], [10.179, 10.479, 15.178], [7.296, 3.537, 20.105], [1.97, 4.291, 18.234], [8.982, 4.763, 21.734], [6.148, 4.288, 17.663], [8.991, 7.484, 21.927], [8.991, 0.762, 23.313], [5.491, 10.011, 21.729], [3.176, 0.8, 19.417], [3.946, 8.85, 20.136], [5.222, 0.29, 19.655], [9.069, 1.272, 18.007], [1.992, 6.01, 23.315], [8.743, 4.021, 17.826], [1.345, 9.32, 17.589], [8.981, 10.011, 21.729], [6.732, 1.818, 16.308], [7.24, 4.718, 23.696], [5.491, 4.762, 21.734], [5.493, 0.761, 23.314], [4.419, 6.042, 19.401], [5.857, 7.651, 19.06], [5.451, 9.528, 18.194], [3.742, 1.906, 23.74], [0.243, 3.347, 22.215], [1.788, 2.393, 19.182], [2.084, 9.549, 19.531], [1.99, 4.758, 21.732], [0.557, 0.638, 19.421], [3.744, 8.596, 22.212], [1.993, 2.232, 21.923], [5.492, 7.483, 21.929], [1.99, 10.007, 21.727], [2.312, 5.572, 19.638], [9.009, 4.809, 19.66], [0.24, 9.966, 23.68], [0.243, 7.158, 23.74], [1.477, 1.845, 17.203], [1.781, 6.907, 12.98], [0.243, 8.595, 22.211], [7.233, 0.834, 19.628], [7.242, 3.352, 22.218], [0.113, 0.339, 17.11], [7.244, 7.16, 23.743], [3.743, 3.347, 22.214], [0.106, 6.014, 19.518], [7.575, 5.679, 16.972], [0.244, 1.907, 23.74], [8.991, 6.013, 23.318], [5.495, 2.234, 21.929], [6.305, 7.211, 17.196], [7.323, 2.37, 18.092], [5.493, 6.012, 23.318], [8.992, 2.235, 21.926], [0.241, 4.717, 23.686], [5.348, 2.199, 18.844], [5.396, 4.219, 19.516], [3.501, 3.574, 20.121], [1.992, 7.481, 21.925], [2.087, 7.385, 18.824], [7.242, 8.601, 22.215], [9.626, 7.679, 12.797], [3.064, 1.24, 15.915], [0.16, 8.735, 20.108], [8.429, 3.808, 13.884], [6.26, 9.524, 15.87], [7.458, 6.082, 19.264], [0.425, 4.239, 16.196], [8.386, 1.183, 15.188], [5.233, 3.496, 15.374], [0.215, 3.366, 20.116], [10.306, 0.386, 12.705], [9.479, 8.328, 15.407]]}, "structure_after_r2SCAN": {"cell_angstrom": [10.5, 10.5, 29.0], "elements": "O Si O O O O O O O O O O O Si Si Si O O Si Si O O O O Si Si O Si Si O Si O Si O O O O Si O Si Si O O O Si O O O O O Si O O O O O O O Si O Si O Si O O Si Si Si Si O O O Hf O O Hf Hf O O O O O O O O O O O O Hf O O O Hf O Hf O O O O O O Hf O Hf O O Hf Hf Hf O O Hf O O O Hf Hf O O O O Hf O Hf Hf O Hf O Hf O Hf O O Hf Hf O O O Hf O O O Hf O Ag O Ag Tl O Tl Ag Tl O Tl Ag", "tags": "011001110001000011001101111100011001001110000010100101100001111000110011111211222221112122211112112122211122112122221122112121221122211222111212111111111111", "positions_angstrom": [[9.02, 7.674, 6.138], [8.136, 7.991, 12.144], [4.996, 10.176, 11.865], [6.569, 7.898, 8.748], [5.704, 0.952, 7.79], [3.365, 8.815, 13.226], [7.09, 6.809, 12.506], [2.688, 1.578, 9.916], [7.184, 9.766, 6.2], [5.627, 4.313, 5.572], [6.888, 3.154, 7.457], [9.513, 2.778, 12.35], [9.786, 10.264, 6.098], [10.114, 6.482, 6.476], [3.222, 9.884, 6.418], [6.782, 3.162, 5.829], [7.308, 5.018, 15.093], [10.461, 5.234, 12.316], [4.653, 4.762, 6.838], [9.652, 3.538, 6.113], [5.617, 6.128, 10.419], [3.217, 7.557, 10.841], [3.261, 10.345, 7.97], [5.831, 2.785, 9.827], [5.838, 5.889, 11.998], [1.974, 7.845, 9.833], [1.799, 9.473, 9.813], [0.385, 6.768, 12.146], [9.175, 4.836, 8.735], [6.327, 1.685, 5.338], [5.993, 0.391, 6.266], [7.01, 10.193, 10.112], [3.862, 10.35, 13.055], [0.166, 2.249, 5.971], [3.303, 5.57, 6.414], [0.668, 7.227, 10.611], [5.41, 5.811, 7.804], [2.508, 6.942, 6.83], [4.405, 0.461, 14.402], [5.712, 2.867, 11.439], [7.674, 8.889, 9.392], [2.224, 7.022, 8.423], [3.272, 8.268, 6.338], [9.987, 6.098, 8.068], [8.67, 9.215, 6.629], [1.891, 0.118, 5.797], [8.402, 8.031, 10.555], [4.352, 3.371, 7.674], [6.636, 1.617, 11.982], [10.084, 5.055, 5.666], [0.534, 0.724, 6.501], [1.468, 3.16, 11.542], [1.067, 7.062, 6.119], [2.625, 0.793, 12.42], [6.178, 4.283, 12.108], [8.748, 9.251, 8.25], [8.274, 3.358, 5.257], [9.363, 3.619, 7.696], [5.638, 2.512, 8.263], [4.126, 2.789, 11.776], [6.553, 0.01, 11.646], [4.481, 6.371, 12.767], [10.427, 3.796, 11.543], [4.597, 10.316, 5.698], [0.81, 0.624, 8.13], [6.348, 6.304, 9.004], [2.694, 2.114, 11.456], [3.247, 7.406, 12.458], [2.168, 0.381, 9.02], [7.698, 5.417, 8.999], [7.525, 9.485, 12.542], [9.879, 4.238, 10.067], [0.132, 7.656, 18.192], [9.3, 9.231, 17.854], [7.293, 8.745, 19.998], [2.018, 0.762, 23.208], [8.935, 10.278, 19.517], [9.504, 6.641, 16.788], [3.767, 7.161, 23.64], [3.767, 9.968, 23.581], [7.266, 9.97, 23.588], [7.269, 1.911, 23.639], [3.768, 4.718, 23.586], [10.186, 10.534, 15.085], [7.325, 3.547, 19.998], [1.987, 4.299, 18.122], [9.008, 4.765, 21.632], [6.17, 4.298, 17.579], [9.016, 7.486, 21.825], [9.017, 0.764, 23.211], [5.516, 10.013, 21.627], [3.194, 0.795, 19.306], [3.984, 8.848, 20.025], [5.242, 0.3, 19.568], [9.072, 1.273, 17.912], [2.018, 6.012, 23.213], [8.764, 4.034, 17.719], [1.366, 9.329, 17.483], [9.006, 10.013, 21.627], [6.729, 1.838, 16.224], [7.265, 4.72, 23.594], [5.516, 4.764, 21.632], [5.519, 0.763, 23.212], [4.438, 6.037, 19.3], [5.868, 7.652, 18.97], [5.501, 9.555, 18.096], [3.767, 1.909, 23.638], [0.268, 3.349, 22.113], [1.811, 2.393, 19.088], [2.11, 9.544, 19.427], [2.015, 4.76, 21.63], [0.577, 0.634, 19.304], [3.769, 8.598, 22.11], [2.018, 2.234, 21.821], [5.518, 7.486, 21.827], [2.015, 10.009, 21.626], [2.322, 5.569, 19.542], [9.036, 4.818, 19.56], [0.265, 9.968, 23.578], [0.268, 7.161, 23.638], [1.488, 1.858, 17.11], [1.78, 6.894, 12.965], [0.268, 8.598, 22.109], [7.246, 0.846, 19.546], [7.268, 3.354, 22.116], [0.129, 0.353, 17.033], [7.269, 7.162, 23.641], [3.768, 3.349, 22.112], [0.134, 6.016, 19.414], [7.578, 5.698, 16.879], [0.269, 1.909, 23.638], [9.016, 6.015, 23.216], [5.52, 2.236, 21.827], [6.294, 7.213, 17.103], [7.344, 2.38, 18.011], [5.518, 6.014, 23.217], [9.018, 2.237, 21.825], [0.266, 4.719, 23.584], [5.361, 2.208, 18.749], [5.406, 4.212, 19.427], [3.508, 3.579, 20.019], [2.017, 7.483, 21.823], [2.117, 7.387, 18.723], [7.267, 8.603, 22.113], [9.624, 7.673, 12.774], [3.092, 1.269, 15.839], [0.18, 8.734, 20.0], [8.428, 3.809, 13.868], [6.343, 9.548, 15.834], [7.498, 6.111, 19.161], [0.461, 4.252, 16.119], [8.388, 1.235, 15.094], [5.211, 3.523, 15.349], [0.245, 3.379, 20.012], [10.316, 0.376, 12.643], [9.475, 8.37, 15.347]]}, "run_times": ["melt and quench of 2 cells with the learned potential PET-MAD, 64 runs (156 atoms): 1,989 to 6,281 s each on 4 vCPUs (AMD EPYC, Intel Xeon).", "r²SCAN relaxation, 124 runs (156 atoms): 122 to 889 s each on 16 vCPUs (AMD EPYC, Intel Xeon).", "HSE06 single point, 4 runs (156 atoms): 450 to 810 s each on 16 vCPUs (AMD EPYC, Intel Xeon)."]}